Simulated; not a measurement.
{"material": "amorphous SiO₂/largely crystalline HfO₂ with an oxide layer of 50% Hg and 50% Yb", "family": "dipole layers between amorphous silica and largely crystalline hafnia", "design": {"dopant": "Yb", "codopant": "Hg", "share": 50}, "added_cations_1e14_per_cm2": {"Hg": 3.63, "Yb": 3.63}, "method": "Learned potentials made this structure. NEP89 quenched the two films, and PET-MAD relaxed them, and then, with every mass set to 25 u, melted the middle of the stack at 5000 K, held it at 3200 K for 4.5 ps, cooled it to 1400 K in 9 ps and then to 100 K, and relaxed it. r²SCAN in VASP at 420 eV (PAW, Γ point, dipole correction) then relaxed it for up to 12 steps, towards 0.12 eV/Å. Atoms tagged 0 stayed where the potentials put them, and those tagged 2 moved as one body. A threshold shift is the vacuum step of a blank, which is the same stack with a layer of HfO₂, less this stack's. The learned potential is poor for open 4f shells, so it melted Lu in place of Yb, and only the DFT relaxation tells the two apart. There Yb is trivalent, with its 4f electrons held in the core, so their levels are left out of the gap. Our DFT code has no PAW file of Eu, Gd or Yb with 4f in the core, so VASP calculated these cells. The undoped ones are our DFT code's.", "check_against_measurements": "This method missed its check: for six elements, differences between mean shifts were 0.32 V off, where 0.25 was allowed and predicting no change gives 0.44. That supports a large change's direction, and not its size. The other quantities are unchecked. No measured shift was compared for Hg. No measured shift was compared for Yb.", "limits": "There is no silicon channel, gate metal or fixed charge, and the layer was put at the interface by hand. The potentials have no explicit long-range electrostatics. PET-MAD's energies favour large dipoles more than r²SCAN's do, so it probably exaggerates differences between layers. The slab's free faces can set its gap. The melt's height is fixed by an assumed volume for each oxide, which the added thickness mostly repeats.", "note": "This is one small glass. Its step scatters from glass to glass by 0.6 to 1.2 V, depending on the layer, so only the mean of many is a prediction. A state's shares are of its weight inside VASP's PAW spheres, and another division would give other shares.", "zero_of_the_shifts": "The blank only adds HfO₂ to HfO₂, which should shift nothing, yet its vacuum step lies 0.26 ± 0.05 V from that of the stack with no layer, for an unknown cause. So the zero of these shifts is unsure by about that much, and those from the blank were mostly more negative than the measured ones.", "r2SCAN": {"vacuum_step_hafnia_less_silica_eV": -1.384, "slab_gap_eV": 2.183, "highest_filled_state_shares": {"Si": 0.0, "O": 0.9, "Hf": 0.03, "Hg": 0.04, "Yb": 0.03}, "lowest_empty_state_shares": {"Si": 0.0, "O": 0.45, "Hf": 0.04, "Hg": 0.49, "Yb": 0.02}, "threshold_shift_V": -0.637, "largest_force_left_eV_per_angstrom": 0.479, "dopants": {"Hg": {"effective_coordination_number": 2.23, "oxygen_bond_angstrom": 2.092, "share_of_its_oxygens_on_Si": 0.43, "share_of_its_oxygens_on_Hf": 0.57}, "Yb": {"effective_coordination_number": 5.83, "oxygen_bond_angstrom": 2.207, "share_of_its_oxygens_on_Si": 0.11, "share_of_its_oxygens_on_Hf": 0.89}}, "Si_O_Si_bridges": 43, "oxygens_on_one_Si": 10, "O_O_bonds": 0}, "structure_from_the_learned_potentials": {"cell_angstrom": [10.5, 10.5, 29.0], "elements": "Si O O Si O O Si O O O O O O O O O O O Si Si O Si O O O O Si Si O O Si O O Si Si O Si O Si Si O O O O Si Si O O O O O O O Si Si O O O Si Si Si O O Si O O O Si O O O Si O Hf Hf O Hf O O O Hf O O Hf O O O O O O Hf Hf Hf O O O O Hf O Hf Hf O O Hf Hf O O Hf O Hf Hf O Hf O Hf O Hf O O O O O Hf O O Hf O O O Hf O O O O O O O O O O O Hf O Hf O Hg Hg Yb Hg Hg Yb O O O O O O Yb O Yb O O", "tags": "110110010111001001101111011001000100010100000111100100100011011010001010111222122112212221121211222211121221122221121111221122121121211221221112111111111111111111", "positions_angstrom": [[5.147, 9.518, 11.027], [3.692, 6.675, 9.775], [6.627, 9.704, 5.394], [0.555, 0.509, 11.36], [5.942, 6.232, 11.402], [6.718, 4.893, 7.588], [4.509, 2.993, 8.301], [5.895, 2.892, 9.103], [7.6, 8.615, 7.685], [9.772, 0.331, 12.322], [3.512, 5.754, 12.196], [6.321, 8.942, 10.062], [5.556, 5.339, 5.25], [1.045, 4.351, 5.911], [4.044, 9.986, 9.93], [8.348, 3.036, 8.251], [1.243, 9.675, 5.524], [7.464, 4.444, 10.286], [10.232, 6.005, 10.899], [0.204, 8.68, 6.301], [4.437, 8.257, 11.778], [2.283, 0.191, 13.796], [1.958, 4.52, 13.822], [0.076, 7.221, 9.883], [4.457, 6.346, 7.37], [1.66, 1.56, 14.361], [4.38, 6.719, 11.266], [7.862, 9.688, 6.47], [9.864, 2.401, 6.214], [10.24, 4.594, 10.07], [4.021, 10.445, 8.41], [7.293, 3.114, 5.802], [2.915, 6.08, 5.277], [0.822, 3.366, 9.93], [3.371, 5.82, 8.433], [4.822, 3.277, 6.721], [7.117, 3.914, 8.831], [3.839, 10.414, 14.117], [1.555, 5.878, 6.167], [7.4, 5.96, 10.794], [3.652, 4.265, 8.85], [3.831, 10.454, 5.29], [1.917, 5.953, 7.748], [3.85, 1.557, 8.5], [6.113, 4.17, 6.249], [2.081, 4.951, 12.305], [7.62, 6.827, 9.45], [8.764, 6.211, 11.649], [5.806, 0.158, 11.937], [1.891, 1.73, 6.143], [5.171, 9.845, 7.428], [1.982, 3.89, 11.008], [8.015, 0.734, 6.959], [0.844, 2.901, 6.647], [7.232, 9.138, 16.153], [9.223, 9.119, 5.792], [2.683, 10.059, 7.575], [0.941, 3.118, 8.261], [10.421, 8.771, 9.464], [7.569, 8.414, 9.253], [2.395, 0.167, 6.088], [0.857, 6.012, 12.03], [5.793, 8.973, 15.41], [8.362, 2.306, 6.78], [0.785, 9.838, 10.252], [4.749, 7.971, 5.371], [0.517, 7.113, 5.909], [4.431, 6.442, 5.756], [8.878, 9.172, 9.82], [0.293, 8.938, 7.908], [0.428, 1.916, 10.529], [5.069, 9.499, 5.829], [2.801, 2.476, 19.005], [6.643, 2.119, 19.52], [8.939, 0.594, 17.803], [3.699, 9.072, 21.93], [4.817, 7.323, 22.219], [6.182, 0.32, 23.692], [9.909, 9.117, 18.03], [3.698, 5.577, 21.931], [4.814, 0.322, 22.216], [1.736, 9.355, 14.686], [0.197, 6.857, 15.413], [7.48, 9.066, 23.32], [3.699, 2.074, 21.929], [7.768, 5.438, 17.9], [8.95, 5.569, 21.931], [6.226, 2.066, 21.733], [8.624, 0.316, 23.742], [7.626, 0.296, 19.388], [1.074, 5.754, 19.623], [2.232, 9.07, 23.324], [3.701, 7.217, 18.314], [3.375, 3.824, 23.743], [3.733, 7.164, 16.097], [5.045, 3.867, 20.02], [8.624, 3.815, 23.741], [4.814, 3.825, 22.217], [8.629, 7.318, 23.748], [7.477, 2.065, 23.318], [3.766, 9.311, 15.796], [10.296, 0.271, 20.103], [10.276, 7.35, 20.093], [2.229, 2.072, 23.319], [0.264, 8.867, 16.038], [0.933, 3.823, 23.693], [8.951, 9.066, 21.93], [0.946, 9.02, 19.439], [7.526, 7.211, 19.937], [10.068, 7.318, 22.222], [10.064, 3.817, 22.218], [0.98, 9.061, 21.74], [7.48, 5.567, 23.32], [10.42, 0.371, 16.18], [3.856, 0.645, 18.5], [3.381, 7.325, 23.75], [1.071, 1.864, 19.736], [5.083, 5.593, 17.964], [0.069, 1.973, 18.054], [2.963, 0.544, 16.687], [6.228, 9.064, 21.736], [6.187, 7.318, 23.693], [4.009, 3.841, 18.076], [0.177, 3.831, 20.005], [6.183, 3.821, 23.691], [2.229, 5.573, 23.323], [7.564, 0.196, 16.416], [0.976, 2.066, 21.735], [5.218, 2.141, 17.998], [1.295, 2.015, 16.194], [6.227, 5.568, 21.735], [2.858, 3.466, 16.46], [0.977, 5.566, 21.737], [0.126, 3.676, 16.126], [4.456, 9.203, 17.963], [3.375, 0.324, 23.742], [8.949, 2.065, 21.927], [1.823, 8.509, 17.418], [0.938, 7.317, 23.698], [0.934, 0.322, 23.692], [7.681, 3.824, 19.922], [6.508, 5.498, 19.546], [2.246, 0.086, 19.576], [10.065, 0.317, 22.218], [7.107, 8.395, 17.61], [8.836, 6.05, 14.956], [7.796, 0.322, 12.119], [6.326, 9.02, 19.537], [5.494, 6.226, 15.386], [7.218, 2.538, 14.574], [8.807, 7.223, 18.314], [10.45, 5.78, 18.029], [1.903, 0.264, 12.226], [2.28, 7.469, 19.763], [2.58, 5.381, 18.324], [7.039, 5.135, 14.626], [5.102, 0.41, 20.1], [1.563, 5.176, 15.77], [7.936, 2.32, 17.876], [9.27, 3.93, 18.105], [8.634, 8.507, 15.548], [4.936, 7.253, 19.974]]}, "structure_after_r2SCAN": {"cell_angstrom": [10.5, 10.5, 29.0], "elements": "Si O O Si O O Si O O O O O O O O O O O Si Si O Si O O O O Si Si O O Si O O Si Si O Si O Si Si O O O O Si Si O O O O O O O Si Si O O O Si Si Si O O Si O O O Si O O O Si O Hf Hf O Hf O O O Hf O O Hf O O O O O O Hf Hf Hf O O O O Hf O Hf Hf O O Hf Hf O O Hf O Hf Hf O Hf O Hf O Hf O O O O O Hf O O Hf O O O Hf O O O O O O O O O O O Hf O Hf O Hg Hg Yb Hg Hg Yb O O O O O O Yb O Yb O O", "tags": "110110010111001001101111011001000100010100000111100100100011011010001010111222122112212221121211222211121221122221121111221122121121211221221112111111111111111111", "positions_angstrom": [[5.15, 9.487, 11.011], [3.689, 6.668, 9.785], [6.627, 9.704, 5.394], [0.612, 0.488, 11.33], [5.942, 6.231, 11.414], [6.718, 4.893, 7.588], [4.509, 2.993, 8.301], [5.894, 2.898, 9.106], [7.6, 8.615, 7.685], [9.851, 0.268, 12.325], [3.51, 5.75, 12.216], [6.298, 8.879, 10.042], [5.556, 5.339, 5.25], [1.045, 4.351, 5.911], [4.051, 9.981, 9.932], [8.348, 3.036, 8.251], [1.243, 9.675, 5.524], [7.458, 4.442, 10.291], [10.228, 5.992, 10.897], [0.204, 8.68, 6.301], [4.435, 8.249, 11.796], [2.363, 0.211, 13.729], [1.936, 4.532, 13.835], [0.052, 7.209, 9.888], [4.457, 6.346, 7.37], [1.738, 1.576, 14.312], [4.371, 6.712, 11.272], [7.862, 9.688, 6.47], [9.864, 2.401, 6.214], [10.235, 4.579, 10.078], [4.021, 10.445, 8.41], [7.293, 3.114, 5.802], [2.915, 6.08, 5.277], [0.826, 3.355, 9.922], [3.371, 5.82, 8.433], [4.822, 3.277, 6.721], [7.117, 3.914, 8.831], [3.904, 10.413, 14.113], [1.555, 5.878, 6.167], [7.397, 5.956, 10.796], [3.652, 4.265, 8.85], [3.831, 10.454, 5.29], [1.917, 5.953, 7.748], [3.85, 1.557, 8.5], [6.113, 4.17, 6.249], [2.08, 4.947, 12.309], [7.65, 6.81, 9.456], [8.761, 6.184, 11.676], [5.87, 0.102, 11.917], [1.891, 1.73, 6.143], [5.171, 9.845, 7.428], [1.978, 3.894, 11.014], [8.015, 0.734, 6.959], [0.844, 2.901, 6.647], [7.254, 9.109, 16.05], [9.223, 9.119, 5.792], [2.683, 10.059, 7.575], [0.941, 3.118, 8.261], [10.417, 8.757, 9.456], [7.569, 8.396, 9.244], [2.395, 0.167, 6.088], [0.854, 6.004, 12.031], [5.804, 8.851, 15.358], [8.362, 2.306, 6.78], [0.81, 9.796, 10.25], [4.749, 7.971, 5.371], [0.517, 7.113, 5.909], [4.431, 6.442, 5.756], [8.872, 9.162, 9.824], [0.293, 8.938, 7.908], [0.449, 1.897, 10.52], [5.069, 9.499, 5.829], [2.805, 2.484, 18.882], [6.598, 2.149, 19.467], [9.006, 0.548, 17.63], [3.706, 9.098, 21.788], [4.824, 7.35, 22.077], [6.189, 0.347, 23.549], [9.976, 9.127, 17.918], [3.705, 5.604, 21.789], [4.822, 0.349, 22.074], [1.793, 9.365, 14.591], [0.27, 6.89, 15.26], [7.487, 9.092, 23.178], [3.706, 2.101, 21.787], [7.839, 5.431, 17.753], [8.957, 5.596, 21.789], [6.233, 2.093, 21.591], [8.631, 0.343, 23.6], [7.664, 0.451, 19.195], [1.12, 5.822, 19.54], [2.239, 9.097, 23.182], [3.746, 7.233, 18.234], [3.382, 3.851, 23.601], [3.689, 7.126, 16.011], [5.069, 3.887, 19.904], [8.631, 3.841, 23.599], [4.821, 3.852, 22.075], [8.636, 7.345, 23.606], [7.484, 2.092, 23.175], [3.735, 9.299, 15.754], [10.321, 0.284, 19.981], [10.306, 7.378, 19.962], [2.236, 2.099, 23.177], [0.352, 8.868, 15.936], [0.94, 3.85, 23.551], [8.958, 9.092, 21.788], [0.96, 9.068, 19.396], [7.567, 7.203, 19.791], [10.075, 7.344, 22.08], [10.071, 3.844, 22.076], [0.987, 9.088, 21.598], [7.486, 5.594, 23.178], [10.499, 0.356, 16.093], [3.862, 0.671, 18.399], [3.388, 7.352, 23.608], [1.088, 1.873, 19.632], [5.145, 5.59, 17.835], [0.021, 1.971, 17.977], [2.959, 0.562, 16.616], [6.235, 9.091, 21.594], [6.194, 7.345, 23.551], [4.007, 3.869, 18.014], [0.236, 3.868, 19.869], [6.19, 3.848, 23.549], [2.236, 5.6, 23.181], [7.649, 0.176, 16.222], [0.983, 2.093, 21.593], [5.24, 2.189, 17.889], [1.346, 2.016, 16.125], [6.234, 5.595, 21.593], [2.884, 3.501, 16.399], [0.984, 5.593, 21.595], [0.161, 3.684, 16.097], [4.472, 9.225, 17.867], [3.382, 0.351, 23.599], [8.956, 2.092, 21.785], [1.919, 8.517, 17.213], [0.945, 7.344, 23.556], [0.94, 0.349, 23.55], [7.709, 3.785, 19.726], [6.547, 5.511, 19.434], [2.262, 0.11, 19.456], [10.072, 0.344, 22.076], [7.172, 8.468, 17.552], [8.913, 6.093, 14.776], [7.878, 0.168, 12.028], [6.357, 9.065, 19.429], [5.43, 6.235, 15.259], [7.294, 3.543, 15.928], [8.856, 7.262, 18.189], [10.526, 5.809, 17.91], [1.985, 0.274, 12.171], [2.308, 7.533, 19.622], [2.645, 5.408, 18.296], [7.047, 5.065, 14.525], [5.134, 0.461, 19.96], [1.602, 5.221, 15.776], [7.936, 2.41, 17.495], [9.407, 3.96, 18.086], [8.658, 8.411, 15.491], [4.98, 7.265, 19.834]]}, "run_times": ["melt and quench of 2 cells with the learned potential PET-MAD, 64 runs (162 atoms): 2,066 to 5,110 s each on 4 vCPUs (AMD EPYC, Intel Xeon).", "r²SCAN relaxation in VASP, 114 runs (162 atoms): 1,235 to 19,064 s each on 16 vCPUs (AMD EPYC, Intel Xeon).", "HSE06 single point in VASP, 3 runs (162 atoms): 1,603 to 1,974 s each on 16 vCPUs (AMD EPYC)."]}